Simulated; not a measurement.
{"property": "the formation energy and dipole of a step, from a vicinal face", "crystal": "TiN, in the rock salt structure", "terrace": "N-ended (111)", "step": "the B step (close-packed, with a triangular microfacet)", "vicinal_face": "(332)", "PBEsol_sizes_ang": {"terraces' width": 13.75, "step's period": 2.98, "step's height": 2.43}, "series": ["The B step (close-packed, with a triangular microfacet) on N-ended TiN(111), by the terraces' width", "The B step (close-packed, with a triangular microfacet) between N-ended (111) terraces, on the (332) faces of rock salt crystals, by the crystal"], "method": "Plane-wave PAW DFT in VASP 6.6.1, in r²SCAN+rVV10, PBEsol, RPBE and LDA, with the datasets N and Ti_pv (made for PBE), a cutoff of 500 eV and 0.3 eV of first-order Methfessel–Paxton smearing, from which the energies are extrapolated to none. In rVV10, b is 11.95. PBEsol relaxed the atoms, keeping their symmetry, until no force passed 0.009 eV/Å, with rough real-space projectors and 20 k-points in the whole zone. Each method's energy is a single point on that structure, stretched to the method's own bulk lattice, on 96 k-points in PBEsol and as dense a mesh in the others. Each slab's energy includes a small correction for the truncation of its Ewald sum. The runs have no spin. There is no spin–orbit, zero-point or thermal term. No reconstruction was tried, though some real faces and edges have one.", "definitions": "A vicinal face is a regular staircase of terraces and steps, each one layer high. The step's energy is the face's energy less that of its terraces, for each period or length of step, so it includes the steps' interaction at this spacing. The terraces' part is read from a straight line through the energies of relaxed flat slabs of 3 to 11 layers, whose single points have 1369 k-points, at as many Ti atoms for the area projected on the terrace. That fit, and the mean that gives the terrace's work function, weight the thicker slabs more. The edge can end at different rows of atoms, and 2 such endings are given, from the lowest in PBEsol up. Each is the one that lacks fewest neighbours for its composition, of those in which each of the layer's planes ends in a whole row. Compositions that are off by 1.5 atoms or more in each period weren't tried, nor edges with a singly bonded atom. No edge with partly filled rows or swapped atoms was tried. An edge with more or less N has an energy that depends on the chemical potentials. It's given midway between the limits that the pure elements set at 0 K (with N as N₂ gas), and at each limit, though other compounds may narrow that range. This terrace's planes have each element in turn, and a layer is one of each. Its surface energy is given at the midway potentials too, where its other ending may be the lower. The dipole is the fall in the work function from the flat terrace's, times the face's area for each period of step and the vacuum's permittivity, and is positive with its positive end outward. Each slab was cut from the bulk crystal with a centre of inversion, so that its two faces are alike, and no atom is held. Lengths are in Å, and atoms are listed from the outermost in. Neighbours are those within 2.53 Å as cut. An atom's move and the mean change in its distances to them are from the slab as cut. Its d centre is the mean energy of its filled d states, relative to the Fermi level.", "known_errors": "This method missed our check against 13 measured step energies, some of which are free energies at high temperature. r²SCAN+rVV10's median error was 17% (PBEsol 11%, LDA 14%, RPBE 41%), within our mark of 20%, but only 61% of clearly different pairs came in the right order, where we asked for 80%. Its eight values on Cu, Ag, Pt and Pb were all within 20%, and two on TiN(100) within 31%. On Nb(110) it was five times the measured value, whose surface probably held oxygen. Its dipoles were 28% under the measured one on Cu(111), and 76% under on Pt(111). In PBEsol tests, steps' energies on Cu(111), Cu(100), Ru(0001), Mo(110) and Ir(111) stayed within ±1.5% in slabs 16 to 24 Å thick. Al's were up to 17% higher at 18 Å than at 24 Å with a denser k-mesh and wider smearing, and their dipoles were up to 3.5 times as large, or of the other sign. From 24 to 36 Å, four of Al's then stayed within ±3%, though their dipoles still moved by 10 to 28%. One on Ir(110) varied by ±9% from 18 to 30 Å, one on Pb(100) by ±10% from 18 to 24 Å, and one on Pb(111) by ±13% from 18 to 36 Å. On wide terraces of Cu and Ag, a k-mesh 1.7 times as dense each way moved them by 1 to 3%. Relaxing in each method moved those on Cu, Ru, Mo and TiN(100) by at most 0.5%. None of 13 steps found a lower structure when shaken in a cell twice as long.", "endings": [{"ending": "the first, in which the atom with fewest neighbours is N, with 3, and each period has 0.67 fewer N atoms than the crystal and its terraces would have", "step_energy_meV_per_period": {"r²SCAN+rVV10": -316, "PBEsol": -707, "RPBE": -569, "LDA": -754}, "step_energy_meV_per_ang": {"r²SCAN+rVV10": -105.5, "PBEsol": -237.6, "RPBE": -188.0, "LDA": -255.1}, "agreement": "The methods agree on its sign, and their range is 75% of their mean.", "step_energy_at_the_Ti-rich_limit_meV_per_period": {"r²SCAN+rVV10": -1680, "PBEsol": -2003, "RPBE": -1592, "LDA": -2206}, "step_energy_at_the_N-rich_limit_meV_per_period": {"r²SCAN+rVV10": 1048, "PBEsol": 588, "RPBE": 454, "LDA": 698}, "changes_in_PBEsol's_energy_per_period_in_numerical_checks": {"a slab about 13 Å thick in place of 18": "+1 meV (0%)", "a k-mesh about 1.25 times as coarse each way": "+1 meV (0%)", "the two flat slabs of the nearest thicknesses in place of the line through all": "-8 meV (1%)"}, "trial_with_spin": "In r²SCAN+rVV10, on the relaxation's k-mesh and begun with 1 μB on each transition-metal atom, the thinner slab kept no moment over 0.05 μB.", "vicinal_face's_surface_energy_J_per_m2": {"r²SCAN+rVV10": 3.369, "PBEsol": 3.518, "RPBE": 2.686, "LDA": 3.848}, "vicinal_face's_work_function_eV": {"PBEsol": 5.61, "RPBE": 5.4, "LDA": 5.89}, "step_dipole_debye_per_period": {"PBEsol": 1.575, "RPBE": 1.612, "LDA": 1.546}, "left_out": "That work function and the dipole aren't given in r²SCAN+rVV10, where the runs met their tolerance on the energy before the densities had settled enough for those.", "change_in_PBEsol's_dipole_on_the_thinner_slab": "-0.030 debye (2%)", "in_PBEsol": {"missing_neighbours_per_period_beyond_the_terraces'": 0.0, "fall_in_the_step's_energy_by_relaxation_meV_per_period": -1520, "slab": {"face": "(332)", "atoms": {"N": 41, "Ti": 37}, "thickness_in_the_terrace's_layers": 6.9, "cell_ang": [[2.978, 0.0, 0.0], [0.0, 13.966, 0.0], [0.0, 0.0, 30.0]], "upper_face's_atoms_that_lack_neighbours": ["N at 0.00 2.19 23.77; 3 neighbours; moved by +0.00 +0.28 -0.21; bonds -8.7%", "N at 1.49 13.46 23.37; 3 neighbours; moved by +0.00 +0.13 -0.16; bonds -9.7%", "N at 0.00 10.87 22.92; 3 neighbours; moved by +0.00 +0.08 -0.16; bonds -9.8%", "Ti at 0.00 3.81 22.81; 4 neighbours; moved by +0.00 +0.00 -0.27; bonds -6.8%; d centre -3.43 eV", "N at 1.49 8.28 22.47; 3 neighbours; moved by +0.00 +0.03 -0.16; bonds -9.6%", "N at 0.00 5.65 22.02; 4 neighbours; moved by +0.00 -0.06 -0.17; bonds -4.3%"]}}}, {"ending": "the second, in which the atom with fewest neighbours is N, with 2, and each period has 0.33 more N atoms than the crystal and its terraces would have", "step_energy_meV_per_period": {"r²SCAN+rVV10": 2170, "PBEsol": 2239, "RPBE": 1855, "LDA": 2352}, "step_energy_meV_per_ang": {"r²SCAN+rVV10": 724.8, "PBEsol": 751.8, "RPBE": 612.8, "LDA": 795.6}, "agreement": "The methods agree on its sign, and their range is 23% of their mean.", "step_energy_at_the_Ti-rich_limit_meV_per_period": {"r²SCAN+rVV10": 2852, "PBEsol": 2886, "RPBE": 2366, "LDA": 3078}, "step_energy_at_the_N-rich_limit_meV_per_period": {"r²SCAN+rVV10": 1488, "PBEsol": 1591, "RPBE": 1343, "LDA": 1626}, "changes_in_PBEsol's_energy_per_period_in_numerical_checks": {"a slab about 13 Å thick in place of 18": "-11 meV (0%)", "a k-mesh about 1.25 times as coarse each way": "+2 meV (0%)", "the two flat slabs of the nearest thicknesses in place of the line through all": "+0 meV (0%)"}, "trial_with_spin": "In r²SCAN+rVV10, on the relaxation's k-mesh and begun with 1 μB on each transition-metal atom, the thinner slab kept no moment over 0.05 μB.", "vicinal_face's_surface_energy_J_per_m2": {"r²SCAN+rVV10": 4.316, "PBEsol": 4.653, "RPBE": 3.59, "LDA": 5.062}, "vicinal_face's_work_function_eV": {"r²SCAN+rVV10": 7.32, "PBEsol": 7.14, "RPBE": 6.95, "LDA": 7.4}, "step_dipole_debye_per_period": {"r²SCAN+rVV10": -0.14, "PBEsol": -0.115, "RPBE": -0.149, "LDA": -0.101}, "change_in_PBEsol's_dipole_on_the_thinner_slab": "+0.021 debye (18%)", "in_PBEsol": {"missing_neighbours_per_period_beyond_the_terraces'": 2.0, "fall_in_the_step's_energy_by_relaxation_meV_per_period": 206, "slab": {"face": "(332)", "atoms": {"N": 42, "Ti": 36}, "thickness_in_the_terrace's_layers": 6.7, "cell_ang": [[2.978, 0.0, 0.0], [0.0, 13.966, 0.0], [0.0, 0.0, 30.4]], "upper_face's_atoms_that_lack_neighbours": ["N at 0.74 3.58 24.43; 2 neighbours; moved by +0.00 +0.40 +0.03; bonds -14.5%", "N at 2.23 1.00 23.74; 3 neighbours; moved by +0.00 +0.37 -0.22; bonds -9.2%", "N at 0.74 12.30 23.31; 3 neighbours; moved by +0.00 +0.24 -0.20; bonds -9.5%", "N at 2.23 9.67 22.87; 3 neighbours; moved by +0.00 +0.15 -0.19; bonds -9.7%", "N at 0.74 7.06 22.42; 3 neighbours; moved by +0.00 +0.08 -0.19; bonds -9.8%", "N at 2.23 4.43 21.96; 4 neighbours; moved by +0.00 -0.01 -0.20; bonds -5.0%"]}}}], "terrace's_surface_energy_J_per_m2": {"r²SCAN+rVV10": 3.543, "PBEsol": 3.849, "RPBE": 2.943, "LDA": 4.207}, "terrace's_work_function_eV": {"r²SCAN+rVV10": 7.19, "PBEsol": 7.03, "RPBE": 6.82, "LDA": 7.31}, "crystal's_formation_energy_eV_per_formula_unit": {"r²SCAN+rVV10": -4.09, "PBEsol": -3.89, "RPBE": -3.07, "LDA": -4.36}, "bulk_lattices_ang": {"r²SCAN+rVV10": {"a": 4.235}, "PBEsol": {"a": 4.211}, "RPBE": {"a": 4.28}, "LDA": {"a": 4.181}}, "doubts": ["Some of these results are doubtful; see the notes after them."], "notes_on_the_results": {"doubts": ["Of the first ending: The single points leave forces of up to 0.37 eV/Å in r²SCAN+rVV10 and 0.38 eV/Å in RPBE, so relaxing further in those methods would change the energy more than usual.", "Of the second ending: The single points leave forces of up to 0.52 eV/Å in r²SCAN+rVV10 and 0.69 eV/Å in RPBE, so relaxing further in those methods would change the energy more than usual. A distance between neighbours changes by 31% as the (332) slab relaxes, so its energy may include a rearrangement that the flat slabs can't make.", "The energy is negative in r²SCAN+rVV10, PBEsol, RPBE and LDA, by which the unreconstructed terrace may be unstable against forming steps."]}, "run_times": ["r²SCAN+rVV10 fit of a bulk lattice, in VASP, 2 runs (2 atoms): 189 to 1,588 s each on 16 vCPUs (AMD EPYC).", "PBEsol fit of a bulk lattice, in VASP, 2 runs (2 atoms): 48 to 453 s each on 16 vCPUs (AMD EPYC).", "RPBE fit of a bulk lattice, in VASP, 2 runs (2 atoms): 60 to 341 s each on 16 vCPUs (AMD EPYC).", "LDA fit of a bulk lattice, in VASP, 2 runs (2 atoms): 68 to 409 s each on 16 vCPUs (AMD EPYC).", "PBEsol relaxation of a slab, in VASP, which ended unfinished, 4 runs (58 to 78 atoms): 6,912 to 7,632 s each on 32 vCPUs (AMD EPYC).", "PBEsol relaxation of a slab, in VASP, 4 runs (58 to 78 atoms): 756 to 2,116 s each on 32 vCPUs (AMD EPYC, Intel Xeon).", "r²SCAN+rVV10 single point of a slab, in VASP, 4 runs (58 to 78 atoms): 1,115 to 9,425 s each on 32 vCPUs (AMD EPYC).", "PBEsol relaxation of a slab, in VASP, 9 runs (7 to 23 atoms): 176 to 2,213 s each on 16 vCPUs (AMD EPYC, Intel Xeon).", "r²SCAN+rVV10 single point of a slab, in VASP, 10 runs (7 to 23 atoms): 245 to 2,651 s each on 16 vCPUs (AMD EPYC).", "r²SCAN+rVV10 fit of a bond length, in VASP (2 atoms): 509 s on 16 vCPUs (AMD EPYC).", "PBEsol single point of a slab, in VASP, 6 runs (58 to 78 atoms): 2,224 to 4,723 s each on 32 vCPUs (AMD EPYC, Intel Xeon).", "PBEsol single point of a slab, in VASP, 10 runs (7 to 23 atoms): 128 to 1,113 s each on 16 vCPUs (AMD EPYC, Intel Xeon).", "PBEsol fit of a bond length, in VASP (2 atoms): 61 s on 16 vCPUs (AMD EPYC).", "RPBE single point of a slab, in VASP, 2 runs (78 atoms): 4,290 to 5,048 s each on 32 vCPUs (AMD EPYC).", "RPBE single point of a slab, in VASP, 13 runs (7 to 23 atoms): 121 to 1,559 s each on 16 vCPUs (AMD EPYC, Intel Xeon).", "RPBE fit of a bond length, in VASP (2 atoms): 78 s on 16 vCPUs (AMD EPYC).", "LDA single point of a slab, in VASP, 2 runs (78 atoms): 5,274 to 5,471 s each on 32 vCPUs (AMD EPYC, Intel Xeon).", "LDA single point of a slab, in VASP, 10 runs (7 to 23 atoms): 123 to 1,494 s each on 16 vCPUs (AMD EPYC).", "LDA fit of a bond length, in VASP (2 atoms): 56 s on 16 vCPUs (AMD EPYC)."]}